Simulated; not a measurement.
{"formula": "YSc4Rh2", "space_group": "P2_1/m", "property": "magnetic ground state among collinear orders", "method": {"name": "r²SCAN", "program": "dft", "known_error": "On metals with no moment on V to Ni or in an f shell in our tests, it told rightly whether a magnet has a net moment or is an antiferromagnet in 4 of 7, gave moments to 7 of 18 that have no magnetic order, and made weak magnets' moments several times too large. Its competing phases and elements may have used any of our builds. Put on one zero, their energies agreed within 0.13 meV per atom in nine of ten, but about one magnetic run in fifty ended in another state."}, "notes": ["The moments are spins alone, and a site's is that within a sphere whose radius is about 0.4 of its atom's shortest bond.", "A label such as Sc2 counts that element's sites, in the structure's order."], "caution": "Some of these results are doubtful; see the notes after them.", "values": {"magnetic_order": "ferromagnetic", "kind_of_order_is_decided_in_this_method": false, "net_moment_μB_per_formula_unit": 0.5, "magnetisation_T": 0.038, "site_moments_μB": {"Sc2": 0.07, "Sc3": 0.05}, "spin_polarisation_at_fermi_level_percent": -3, "list_of_orders": [{"order": "parallel spins", "energy_meV_per_magnetic_atom": 0}, {"order": "no moments", "energy_meV_per_magnetic_atom": 1.2}]}, "structure": {"cell": {"a": 7.289, "b": 5.949, "c": 7.685, "beta": 112.94}, "sites": [["Y", "2e", 0.0123, 0.25, 0.1595], ["Sc", "2e", 0.3882, 0.25, 0.0145], ["Sc", "2e", 0.661, 0.25, 0.7398], ["Sc", "4f", 0.242, 0.4997, 0.5868], ["Rh", "2e", 0.0136, 0.25, 0.7278], ["Rh", "2e", 0.4222, 0.25, 0.372]], "relaxed_in": "r²SCAN", "starting_structure": "a calculated one from the Alexandria database"}, "ground_state": {"method": "r²SCAN", "program": "dft", "energy_above_hull_meV_per_atom": 90}, "notes_on_the_results": {"notes": ["By their coarse meshes of k-points, the list's energies can be several meV off.", "The polarisation is averaged over about 0.1 eV, and is negative since it favours the minority spin.", "The magnetic order is undecided, since the lowest states are too close to rank with confidence. One of them has no moments, and the values are for another. DFT often gives a metal weak moments that the real one lacks, so this one's may not be real.", "This is the lowest state found from 11 collinear starts. The list's distances and energies, per magnetic atom, are from rougher runs with fewer k-points, on the structure relaxed from parallel spins. With the full k-points, and relaxed only where that promised a gain, the best other state lies 1.0 meV per magnetic atom higher. The atoms that count as magnetic here are 3/4 of the Sc."]}}